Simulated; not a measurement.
{"property": "XPS core-level shifts at a defect", "host": "wurtzite AlN", "formula": "AlN", "space_group": "P6_3mc", "defect": "B on a site of Al next to Si on a site of Al", "symbol": "B_Al–Si_Al(-1)", "charge": -1, "series": ["Core-level shifts of B in wurtzite AlN", "Core-level shifts of Si in wurtzite AlN", "Core-level shifts of the host's atoms around a guest on a site of Al next to Si on a site of Al in wurtzite AlN"], "method": "Every value is calculated by DFT, and not measured, in the plane-wave PAW program VASP 6.6.1. The cell has 160 sites, on a lattice from r²SCAN in our DFT code, with one mean-value k-point, a cutoff of 410 eV and the PAW files Al_GW, B_GW, N and Si_GW. The start is the lowest state of this charge in an earlier search of many sites, shapes and spins, in r²SCAN and HSE06. Its relaxation is in the meta-GGA r²SCAN, as a closed shell. That state's bonds, charges and core levels are used to choose at most three atoms, within 5.5 Å of the defect. On that structure, r²SCAN, the screened hybrid HSE06 and the GGA PBEsol give each one's binding energy as the difference of two total energies (ΔSCF), without and with a whole core hole. Its electron leaves the cell, the valence electrons relax, and the atoms and the other core electrons are held. The hole has no spin, and there is no spin–orbit coupling. Such an energy holds a constant of the PAW file, so only its shift is given, from a reference in the same supercell. Our own code aligns each cell with the perfect one by its far atoms' core levels, and takes out the potential of a charged defect's images, as Kumagai and Oba's point charges (Phys. Rev. B 89, 195205) in the crystal's calculated static permittivity. Bader charges are from critic2, with the smooth valence density summed in the whole density's basins, so they can differ from all-electron ones. The warm-ups start from neutral atoms' density, which in a charged cell draws a harmless warning from VASP's mixer (BRMIX).", "definitions": "A positive shift is to a higher binding energy. It's that between two peaks of one sample, with one Fermi level, in the limit of few defects. A defect that moves the Fermi level also moves all the peaks together, which isn't counted. A charged defect's own potential is counted, with no screening by free carriers or by a nearby defect of the other sign. The initial-state part is from the Kohn–Sham core level in the ground state, and the screening part is the rest, which is negative where the electrons screen the hole better than at the reference. The final state is the one that an SCF with a closed shell reached, and there are no satellites, widths or intensities. Few atoms lie beside a dilute defect, so a shift doesn't show that its peak could be seen. A small v is a vacancy.", "lab_check": "This method missed its lab check, whose mark was a mean miss of 25%. On 36 shifts of a host's atom with one or two known bonds changed, r²SCAN's mean miss was 0.63 eV, or 56% of the measured shifts' mean size (59% in HSE06 and 52% in PBEsol). Of the 34 that were measured at 0.3 eV or more, it gave 33 the right sign and 1 almost no shift, but it gave the smaller shift of Si–H in silicon the wrong sign. All are lines of O, C, Si, Ge or As, so no metal's line was checked, and none was measured at a lone defect in a bulk crystal. They are of the same bond at a surface, at an interface or in a film, where its strain, screening and charge differ. Our shift was too large in 13 of the 14 where our defect was charged (mostly O–H), and too small in 15 of the 22 where it was neutral. On 6 shifts between two forms of a guest, mostly in heavily doped or implanted samples, r²SCAN's mean miss was 2.55 eV (89%), with every sign right. Most of that miss is from two shifts in SiO₂ between forms of opposite charge, which it made about 2.5 times too large.", "known_error": "In our tests in r²SCAN, a cell about twice as large moved 35 shifts at 16 charged defects by a mean 0.02 eV (1.5% of their mean size) and at most 0.08, and 12 shifts at 6 neutral ones by a mean 0.04 eV (6%) and at most 0.15, at a deep defect in silicon. A cutoff of 600 eV with harder PAW files for the light elements moved 20 shifts by a mean 0.01 eV (0.7%). Like atoms' core levels in the perfect cells differ by up to 0.04 eV, and mostly by under 0.01, so a shift of under 0.1 eV means little. Searching 61 defects again, with three times the random moves, found a lower state at 7 of their 183 stable charges (4%).", "notes": ["In our test on one pair of gas molecules, the frozen core of this PAW file for B made the B 1s shift 7% larger than all-electron ΔSCF's in PySCF.", "In our tests on a few gas molecules, the frozen core of this PAW file for Si made Si 2p shifts about 10% larger than all-electron ΔSCF's in PySCF with bonds to F or Cl, and about 20% with bonds to O."], "lines": [{"line": "B 1s", "atom": "B1", "which": "the defect's own B", "neighbours_in_r²SCAN": "3 N at 1.66 to 1.68 Å and 2 Al at 2.19 to 2.21 Å", "Bader_charge_in_r²SCAN_e": 0.78, "against": "the line of B_Al(0) in the same crystal", "shift_eV": {"r²SCAN": -3.22, "HSE06": -3.25, "PBEsol": -2.97}, "agreement_between_methods": "The three methods agree on the sign. They span 0.28 eV, or 9% of their mean size.", "parts_in_r²SCAN_eV": {"initial_state": -2.77, "screening": -0.45}, "alignment_and_images_included_in_r²SCAN_eV": -0.37, "reference_sites_in_r²SCAN": [{"neighbours": "4 N at 1.66 to 1.68 Å", "Bader_charge_e": 2.13}]}, {"line": "Si 2p", "atom": "Si2", "which": "the defect's own Si", "neighbours_in_r²SCAN": "4 N at 1.68 to 1.80 Å", "Bader_charge_in_r²SCAN_e": 3.02, "against": "the line of Si_Al(+1) in the same crystal", "shift_eV": {"r²SCAN": -1.43, "HSE06": -1.44, "PBEsol": -1.39}, "agreement_between_methods": "The three methods agree on the sign. They span 0.05 eV, or 4% of their mean size.", "parts_in_r²SCAN_eV": {"initial_state": -1.44, "screening": 0.01}, "alignment_and_images_included_in_r²SCAN_eV": -0.85, "reference_sites_in_r²SCAN": [{"neighbours": "4 N at 1.78 Å", "Bader_charge_e": 3.02}]}, {"line": "N 1s", "atom": "N6", "which": "the N whose bonds the defect changes most, or one of several such, which is on or near a site of its own, 1.7 Å from the nearest part of the defect", "neighbours_in_r²SCAN": "1 Si at 1.68 Å and 2 Al at 1.84 to 1.85 Å", "Bader_charge_in_r²SCAN_e": -2.31, "against": "the line of N in the perfect crystal", "shift_eV": {"r²SCAN": -1.17, "HSE06": -1.2, "PBEsol": -1.12}, "agreement_between_methods": "The three methods agree on the sign. They span 0.08 eV, or 7% of their mean size.", "parts_in_r²SCAN_eV": {"initial_state": -1.18, "screening": 0.01}, "alignment_and_images_included_in_r²SCAN_eV": -0.43, "reference_sites_in_r²SCAN": [{"neighbours": "4 Al at 1.89 to 1.90 Å", "Bader_charge_e": -2.4}]}], "structure_in_r²SCAN": {"shape": "One B lies 0.92 Å from a 4-fold site of Al, with 3 N at 1.66 to 1.68 Å and 2 Al at 2.19 to 2.21 Å. One Si lies on a 4-fold site of Al, with 4 N at 1.68 to 1.80 Å. Those two atoms are 3.95 Å apart.", "largest_force_eV_per_Å": 0.03, "triplet_above_the_closed_shell_at_this_structure_and_k_point_eV": 2.31, "nearest_and_most_shifted_atoms": {"columns": "atom, x, y and z (Å from the defect's middle), Bader charge (e), and initial-state shift (eV; Al 2p, B 1s, N 1s and Si 2p) from its own site in the perfect crystal, or for one of the defect's own atoms from its reference", "rows": ["B1 1.956 0.240 0.148 +0.78 -2.77", "Si2 -1.956 -0.240 -0.148 +3.02 -1.44", "N3 1.185 1.448 -0.687 -2.33 -0.54", "N4 2.610 -1.043 -0.689 -2.33 -0.57", "N5 1.275 -0.149 1.636 -2.33 -0.31", "N6 -0.681 -1.166 -0.741 -2.31 -1.18", "N7 -1.942 1.468 -0.687 -2.39 +0.27", "N8 -1.929 -0.194 1.648 -2.39 +0.27", "N9 -3.480 -1.034 -0.678 -2.39 +0.18", "Al10 4.120 -0.050 -0.042 +2.38 -0.93", "Al11 2.791 2.272 -0.041 +2.39 -0.94", "Al12 2.769 -1.064 2.351 +2.39 -0.48", "Al13 1.236 1.598 2.353 +2.39 -0.47", "N14 4.360 -0.197 1.865 -2.40 -0.69", "N15 2.776 2.545 1.864 -2.40 -0.71", "Al16 -0.292 -1.063 2.205 +2.39 -0.08", "N17 4.420 1.667 -0.799 -2.41 -1.03", "Al18 -0.411 -2.881 -0.145 +2.40 -0.62", "N19 1.150 -0.221 -3.219 -2.39 -0.62"]}, "references": {"B_Al(0)": "One B lies on a 4-fold site of Al, with 4 N at 1.66 to 1.68 Å.", "Si_Al(+1)": "One Si lies on a 4-fold site of Al, with 4 N at 1.78 Å."}, "primitive_cell_Å": ["3.1071 0.0000 0.0000", "-1.5536 2.6908 0.0000", "0.0000 0.0000 4.9789"], "supercell_matrix": [[-4, 0, 0], [1, -2, 2], [2, 5, 0]], "nearest_image_Å": 12.4}, "run_times": ["r²SCAN relaxation in VASP, with core levels and a triplet's single point, 3 runs (160 atoms): 323 to 601 s each on 16 vCPUs (AMD EPYC, Intel Xeon).", "r²SCAN relaxation of the perfect cell in VASP, with core levels (160 atoms): 205 s on 16 vCPUs (AMD EPYC).", "r²SCAN single point in VASP, and its Bader charges in critic2, 4 runs (160 atoms): 228 to 316 s each on 16 vCPUs (AMD EPYC, Intel Xeon).", "r²SCAN single points without a core hole and with each, in VASP, from a semilocal warm-up, 4 runs (160 atoms): 305 to 1,169 s each on 16 vCPUs (AMD EPYC, Intel Xeon).", "HSE06 single point without a core hole, in VASP, from a semilocal warm-up, 4 runs (160 atoms): 424 to 894 s each on 16 vCPUs (AMD EPYC, Intel Xeon).", "HSE06 single point with a core hole, in VASP, from a semilocal warm-up, 6 runs (160 atoms): 400 to 685 s each on 16 vCPUs (AMD EPYC, Intel Xeon).", "PBEsol single points without a core hole and with each, in VASP, from a semilocal warm-up, 4 runs (160 atoms): 100 to 383 s each on 16 vCPUs (AMD EPYC, Intel Xeon).", "PBEsol single point without a core hole, in VASP, from a semilocal warm-up (160 atoms): 59 s on 16 vCPUs (Intel Xeon)."]}